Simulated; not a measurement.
{"formula": "NH4K5Zn4Sn5S17", "space_group": "I-4m2", "property": "relaxed structure and formation energy", "method": {"name": "r²SCAN+rVV10", "program": "dft", "known_error": "On compounds with a large volume per atom in our tests, it missed measured formation enthalpies by 0.06 eV per atom and volumes by 1.7% on average. Its competing phases and elements may have used one too. Put on one zero, their energies agreed within 0.13 meV per atom in nine of ten, but about one magnetic run in fifty ended in another state."}, "notes": ["The values with spin–orbit coupling rest on a further run, with no atom moved. All the others leave it out.", "The hull is built from a list of measured and predicted phases of these elements, in the same method. Most of those were relaxed by a learned potential and then loosely by DFT, which in a few left the potential's cell as it was.", "A label such as K1 counts that element's sites, in the structure's order.", "Our list of phases has no other structure of this formula, so none was compared.", "The gap in r²SCAN+rVV10 is typically 20 to 30% too narrow, by our tests."], "structure": {"cell": {"a": 13.813, "c": 9.343}, "sites": [["K", "2a", 0, 0, 0], ["K", "8g", 0.2636, 0.2636, 0], ["Zn", "8i", 0.1386, 0, 0.3583], ["Sn", "2c", 0, 0.5, 0.25], ["Sn", "8i", 0.224, 0, 0.7285], ["N", "2d", 0, 0.5, 0.75], ["H", "8i", 0.44, 0, 0.1855], ["S", "2b", 0, 0, 0.5], ["S", "8i", 0.2825, 0, 0.4886], ["S", "8i", 0.3585, 0, 0.9022], ["S", "16j", 0.1363, 0.1428, 0.7872]], "relaxed_in": "r²SCAN+rVV10", "before_relaxation": {"source": "a measured one from the Crystallography Open Database", "space_group": "I-4m2", "cell": {"a": 13.814, "c": 9.682}, "sites": [["K", "2a", 0, 0, 0], ["K", "8g", 0.2597, 0.2597, 0], ["Zn", "8i", 0.1385, 0, 0.3607], ["Sn", "2c", 0, 0.5, 0.25], ["Sn", "8i", 0.2241, 0, 0.7237], ["N", "2d", 0, 0.5, 0.75], ["H", "8i", 0.452, 0, 0.1872], ["S", "2b", 0, 0, 0.5], ["S", "8i", 0.2814, 0, 0.4931], ["S", "8i", 0.3576, 0, 0.8912], ["S", "16j", 0.1368, 0.142, 0.7812]]}}, "values": {"formation_energy_eV_per_atom": -0.84, "energy_above_hull_meV_per_atom": 17, "cohesive_energy_eV_per_atom": 3.48, "band_gap_eV": 1.88, "gap_is_direct": false, "least_direct_gap_eV": 1.95, "density_g_per_cm3": 3.01, "volume_Å3_per_atom": 24.76, "magnetic_order": "none", "formation_energy_with_spin_orbit_eV_per_atom": -0.838, "band_gap_with_spin_orbit_eV": 1.88, "least_direct_gap_with_spin_orbit_eV": 1.95, "dimensions_of_bonding": 3, "is_polar": false, "nearest_neighbours_Å": {"N–H": 1.03, "Zn–S": 2.32, "Sn–S": 2.38, "K–S": 3.13}, "neighbours": {"K1": "8 S at 3.37 Å [KS₈ cube]", "K2": "8 S (6 at 3.13 to 3.33 and 2 at 3.98 Å), 2 Zn at 3.77 Å and 2 Sn at 3.91 Å [1 more S at 4.62 Å]", "Zn": "4 S (2 at 2.32 and 2 at 2.33 Å) [ZnS₄ tetrahedron, angles 106 to 114°]", "Sn1 and Sn2": "4 S at 2.38 to 2.47 Å [SnS₄ tetrahedron, angles 103 to 113°]", "N": "4 H at 1.03 Å", "H": "1 N at 1.03 Å, facing 1 S at 2.88 Å (N–H···S 149°)", "S1": "4 Zn at 2.33 Å", "S2": "1 Zn at 2.33 Å, 1 Sn at 2.38 Å (Zn–S–Sn 102°) and 2 K at 3.33 Å", "S3": "2 Sn at 2.42 and 2.47 Å (103° apart) and 2 K at 3.98 Å", "S4": "1 Zn at 2.32 Å, 1 Sn at 2.38 Å (Zn–S–Sn 105°) and 3 K (1 at 3.13, 1 at 3.28 and 1 at 3.37 Å)"}, "shortest_distances_of_other_pairs_Å": {"Zn–Sn": 3.65, "Zn–Zn": 3.79, "Sn–Sn": 3.82}, "lowest_mixture_of_other_formulas": [{"formula": "K2Sn2S5", "space_group": "C2/c", "share_of_atoms": 0.625, "formation_energy_eV_per_atom": -0.933, "structure_is_from": "the Materials Project"}, {"formula": "ZnS", "space_group": "F-43m", "share_of_atoms": 0.222, "formation_energy_eV_per_atom": -0.973, "structure_is_from": "the Materials Project"}, {"formula": "(NH4)2S", "space_group": "Fm-3m", "share_of_atoms": 0.153, "formation_energy_eV_per_atom": -0.377, "structure_is_from": "OQMD"}], "energy_above_that_mixture_meV_per_atom": 17}, "measured": ["Measured at an unlisted temperature: a = 13.814 Å and c = 9.682 Å (Manos et al., Journal of the American Chemical Society, 2006; COD 4101531). The relaxed volume is 3.5% smaller. In the measured cell, the relaxed fractional coordinates put every atom but H within 0.11 Å of its measured place, and every H within 0.17 Å. A measured place of H is often rough, above all where it was found with X-rays, which hardly see H and put it too near the atom that it is bonded to.", "Measured: volume 25.66 Å³/atom (293 K, diffraction)."], "notes_on_the_results": {"notes": ["DFT reaches this structure both by itself and after a learned potential has taken the relaxation's first steps. No distortion of lower symmetry was looked for, except any that an order of spins or orbitals brings, so the crystal may be unstable against one.", "Through its 4 S, Zn shares corners with 3 Zn (Zn–S–Zn 109 to 111°) and 3 Sn. Through its 4 S, Sn1 shares corners with 4 Sn (Sn–S–Sn 103°). Through its 4 S, Sn2 shares corners with 3 Zn and 1 Sn (Sn–S–Sn 103°). That count leaves out K and N.", "The formation energy is relative to bcc K, hcp Zn, grey Sn, N₂ molecules, H₂ molecules and orthorhombic S₈.", "The relaxed crystal is itself among the listed phases, one from the Materials Project, and the Materials Project or the COD lists a sample in its space group.", "No moments survive from a start with parallel spins.", "The band gap is indirect, from a point near k = (0, 0, 0.47) to Γ. The least direct gap lies at Γ. Here k is in the reciprocal axes of the conventional cell."]}, "run_times": {"relaxation_and_ground_state": ["The learned potential PET-MAD, first guess at the structure, which DFT may not use (36 atoms): 11 s on 4 vCPUs (Intel Xeon).", "r²SCAN+rVV10 single point, 3 runs (36 atoms, 3×3×3 k-mesh): from 15 s to 30 s (spin-polarised) on 16 vCPUs (AMD EPYC), summing to 74 s.", "r²SCAN+rVV10 relaxation, 4 runs (36 atoms): from 16 s (2×2×2 k-mesh, 6 steps) to 34 s (3×3×3 k-mesh, 6 steps) on 16 vCPUs (AMD EPYC), summing to 1.7 min.", "r²SCAN+rVV10 single point with band energies, 2 runs (36 atoms, 3×3×3 k-mesh): 22 s (bands at 9 k-points) and 44 s (bands at 35 k-points) on 16 vCPUs (AMD EPYC).", "r²SCAN+rVV10+SOC single point with band energies (36 atoms, 3×3×3 k-mesh, bands at 8 k-points): 60 s on 16 vCPUs (AMD EPYC).", "Together these used 81 vCPU-minutes."]}}